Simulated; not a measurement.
{"formula": "MgNiGe2O6", "space_group": "P2_1/c", "property": "refractive index and optical absorption", "method": {"name": "r²SCAN+U by independent particles, moved to HSE06's gap, without excitons, local fields, phonons or spin–orbit coupling", "program": "dft", "known_error": "We have no test on magnets, and in our tests on 54 other crystals with direct gaps over 1.2 eV, it missed the refractive index measured below the gap by 3% on average."}, "notes": ["In a magnet one shift for all transitions is crude, and those within an ion's own shell, which colour many such crystals, are missing.", "The onsets share the error of HSE06's gap. In our tests on 44 magnetic insulators of 3d metals, HSE06 missed the measured gap, mostly an edge of absorption, by 0.7 eV on average, and was usually too wide.", "The remaining notes are on the crystal's structure and ground state.", "In our tests on oxides of divalent Mn or Ni, the gap in r²SCAN with a U was mostly too narrow, by up to 1.8 eV.", "r²SCAN+U can choose the wrong magnetic order, or give one to a crystal that really has none."], "values": {"refractive_index_at_long_wavelengths": 1.8, "electronic_permittivity": 3.25, "refractive_index_at_589_nm": 1.83, "refractive_index_at_589_nm_by_polarisation": {"nearly perpendicular to the ab plane": 1.81, "along b": 1.83, "at 4° from a": 1.84}, "birefringence_at_long_wavelengths": 0.025, "birefringence_at_589_nm": 0.027, "abbe_number": 43, "onset_of_direct_absorption_at_1_per_μm_eV": 4.79, "onset_above_band_gap_eV": 0.6, "onset_of_direct_absorption_at_10_per_μm_eV": 5.59, "direct_absorption_at_589_nm_per_μm": 0, "efficiency_of_an_ideal_solar_cell_0.5_μm_thick_by_direct_absorption_percent": 0.0}, "structure": {"cell": {"a": 9.694, "b": 8.902, "c": 5.336, "beta": 103.57}, "sites": [["Mg", "4e", 0.243, 0.0088, 0.445], ["Ni", "4e", 0.2461, 0.6585, 0.4537], ["Ge", "4e", 0.0569, 0.1603, 0.8352], ["Ge", "4e", 0.4584, 0.1557, 0.2465], ["O", "4e", 0.1128, 0.1773, 0.1808], ["O", "4e", 0.1285, 0.6627, 0.7367], ["O", "4e", 0.1388, 0.0111, 0.7292], ["O", "4e", 0.3572, 0.6601, 0.1718], ["O", "4e", 0.3747, 0.5149, 0.6935], ["O", "4e", 0.3857, 0.2068, 0.514]], "relaxed_in": "r²SCAN+U (U = 2.4 eV on Ni)", "starting_structure": "a calculated one from the Materials Project"}, "ground_state": {"method": "r²SCAN+U", "program": "dft", "energy_above_hull_meV_per_atom": 25, "magnetic_order": "antiferromagnetic"}, "notes_on_the_results": {"notes": ["Every transition is moved up by 1.07 eV, which makes the least direct gap 4.20 eV, as in HSE06. That is also its band gap.", "The transition across r²SCAN+U's least direct gap, at Γ, is forbidden or nearly so: its Kane energy 2|p|²/m is under 0.01 eV. The first transition at that point whose mean Kane energy is 1 eV or more lies 1.25 eV higher.", "Direct absorption that is under 1 per μm, but can still matter in a thick piece, begins at the least direct gap of 4.20 eV.", "Some polarisation reaches 1 per μm at 4.68 eV, and at 4.90 eV all of them do, a spread of 0.22 eV. The first polarisation lies at 34° from c and the last at 34° from a, 77° apart.", "Up to 11 eV, the mean ε₂, smoothed by 0.1 eV, has a peak of 2.4 at 8.1 eV.", "The remaining notes are on the crystal's structure and ground state.", "Another structure of this formula, one from the Materials Project in space group C2/c, lies 12 meV per atom below the crystal."]}, "run_times": {"this_property": ["HSE06 single point with band energies (40 atoms, 16 k-points, bands at 5 k-points, spin-polarised): 2.0 min on 32 vCPUs (Intel Xeon).", "r²SCAN+U single point with independent-particle optics (40 atoms, 84 k-points, 308 bands, k·p interpolation between the k-points, spin-polarised): 4.6 min on 16 vCPUs (Intel Xeon).", "r²SCAN+U single point with independent-particle optics (40 atoms, 84 k-points, 1 k-point for the optics, 79 empty bands, spin-polarised): 5.4 min on 16 vCPUs (Intel Xeon).", "Together these used 3.8 vCPU-hours."]}}